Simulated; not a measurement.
{"formula": "La3ZnGe2", "space_group": "Pnma", "property": "magnetic ground state among collinear orders", "method": {"name": "r²SCAN", "program": "dft", "known_error": "On metals with no moment on V to Ni or in an f shell in our tests, it told rightly whether a magnet has a net moment or is an antiferromagnet in 4 of 7, gave moments to 7 of 18 that have no magnetic order, and made weak magnets' moments several times too large. Its competing phases and elements may have used any of our builds. Put on one zero, their energies agreed within 0.13 meV per atom in nine of ten, but about one magnetic run in fifty ended in another state."}, "notes": ["The moments are spins alone, and a site's is that within a sphere whose radius is about 0.4 of its atom's shortest bond.", "A label such as La1 counts that element's sites, in the structure's order.", "The polarisation is averaged over about 0.1 eV.", "r²SCAN can give a metal moments that are too large, or that the real one lacks, and can choose the wrong order."], "caution": "Some of these results are doubtful; see the notes after them.", "structure": {"cell": {"a": 12.298, "b": 4.369, "c": 12.196}, "sites": [["La", "4c", 0.059, 0.25, 0.1176], ["La", "4c", 0.1953, 0.25, 0.8015], ["La", "4c", 0.3771, 0.25, 0.0652], ["Zn", "4c", 0.1416, 0.25, 0.3559], ["Ge", "4c", 0.3018, 0.25, 0.4952], ["Ge", "4c", 0.4683, 0.25, 0.8221]], "relaxed_in": "r²SCAN", "starting_structure": "a calculated one from the Alexandria database"}, "values": {"magnetic_order": "ferromagnetic", "kind_of_order_is_decided_in_this_method": true, "net_moment_μB_per_formula_unit": 1.03, "magnetisation_T": 0.073, "site_moments_μB": {"La1": 0.18, "La2": 0.11, "La3": 0.07}, "spin_polarisation_at_fermi_level_percent": 72, "list_of_orders": [{"order": "parallel spins", "energy_meV_per_magnetic_atom": 0}, {"order": "spins opposed in half of the La1–La1 pairs at 6.95 Å", "energy_meV_per_magnetic_atom": 4.6}, {"order": "spins opposed in all of the La1–La1 pairs at 6.95 Å", "energy_meV_per_magnetic_atom": 10.0}, {"order": "no moments", "energy_meV_per_magnetic_atom": 55}]}, "ground_state": {"method": "r²SCAN", "program": "dft", "energy_above_hull_meV_per_atom": 54}, "notes_on_the_results": {"notes": ["By their coarse meshes of k-points, the list's energies can be several meV off.", "This is the lowest state found from 11 collinear starts. The list's distances and energies, per magnetic atom, are from rougher runs with fewer k-points, on the structure relaxed from parallel spins. With the full k-points, and relaxed only where that promised a gain, the best other state lies 4.5 meV per magnetic atom higher. Most of the moment lies outside the spheres of the atoms that count as magnetic, so these energies aren't couplings between those atoms' spins. The atoms that count as magnetic here are 2/3 of the La."]}}